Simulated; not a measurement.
{"formula": "Sc2Mg3Al3", "space_group": "P-6m2", "property": "relaxed structure and formation energy", "method": {"name": "r²SCAN", "program": "dft", "known_error": "On alloys and other crystals with few anions or none in our tests, it missed measured formation enthalpies by 0.05 eV per atom and volumes by 1.5% on average. Its competing phases and elements may have used any of our builds. Put on one zero, their energies agreed within 0.13 meV per atom in nine of ten, but about one magnetic run in fifty ended in another state."}, "notes": ["A learned potential took the relaxation's first steps, and DFT finished it. No distortion of lower symmetry was looked for, except any that an order of spins or orbitals brings, so the crystal may be unstable against one.", "The hull is built from a list of measured and predicted phases of these elements, in the same method. Most of those were relaxed by a learned potential and then loosely by DFT, which in a few left the potential's cell as it was.", "In our tests the cohesive energies of 22 transition metals missed by 0.4 eV per atom on average, and a compound carries its elements' errors in proportion.", "The states at the Fermi level are averaged over about 0.1 eV.", "A label such as Sc1 counts that element's sites, in the structure's order.", "The formation energy is relative to hcp Sc (ferromagnetic in r²SCAN, unlike the real metal; the moments lower that metal by about 40 meV per Sc atom), hcp Mg and fcc Al.", "Our list of phases has no other structure of this formula, so none was compared."], "structure": {"cell": {"a": 6.117, "c": 4.81}, "sites": [["Sc", "1a", 0, 0, 0], ["Sc", "1d", "1/3", "2/3", 0.5], ["Mg", "3j", 0.5035, 0.4965, 0], ["Al", "3k", 0.8343, 0.1657, 0.5]], "relaxed_in": "r²SCAN", "before_relaxation": {"source": "a calculated one from the Open Quantum Materials Database", "space_group": "P-6m2", "cell": {"a": 6.12, "c": 4.845}, "sites": [["Sc", "1a", 0, 0, 0], ["Sc", "1d", "1/3", "2/3", 0.5], ["Mg", "3j", 0.5031, 0.4969, 0], ["Al", "3k", 0.8342, 0.1658, 0.5]]}}, "values": {"formation_energy_eV_per_atom": -0.213, "energy_above_hull_meV_per_atom": 105, "cohesive_energy_eV_per_atom": 3.21, "band_gap_eV": 0.0, "states_at_fermi_level_per_eV_per_atom": 0.57, "unenhanced_sommerfeld_coefficient_mJ_per_K2_per_mol_of_atoms": 1.34, "density_g_per_cm3": 2.6, "volume_Å3_per_atom": 19.49, "magnetic_order": "none", "dimensions_of_bonding": 3, "is_polar": false, "nearest_neighbours_Å": {"Mg–Al": 2.98, "Sc–Al": 2.98, "Sc–Mg": 3.01}, "neighbours": {"Sc1": "6 Al at 2.98 Å and 6 Mg at 3.06 Å [anticuboctahedron]", "Sc2": "6 Mg at 3.01 Å and 6 Al at 3.06 Å [anticuboctahedron]", "Mg": "4 Al at 2.98 Å, 4 Mg (2 at 2.99 and 2 at 3.12 Å) and 4 Sc (2 at 3.01 and 2 at 3.06 Å) [anticuboctahedron]", "Al": "4 Mg at 2.98 Å, 4 Sc (2 at 2.98 and 2 at 3.06 Å) and 4 Al (2 at 3.04 and 2 at 3.08 Å) [anticuboctahedron]"}, "lowest_mixture_of_other_formulas": [{"formula": "ScAl2", "space_group": "Fd-3m", "share_of_atoms": 0.469, "formation_energy_eV_per_atom": -0.53, "structure_is_from": "the Materials Project"}, {"formula": "Mg", "share_of_atoms": 0.344}, {"formula": "Sc3MgAl2", "space_group": "P-3m1", "share_of_atoms": 0.188, "formation_energy_eV_per_atom": -0.37, "structure_is_from": "our own calculations"}], "energy_above_that_mixture_meV_per_atom": 105}, "notes_on_the_results": {"notes": ["No lower state came from starting with parallel or opposed spins."]}, "run_times": {"relaxation_and_ground_state": ["The learned potential PET-MAD, first guess at the structure, which DFT may not use (8 atoms): 14 s on 4 vCPUs (AMD EPYC).", "r²SCAN single point, 6 runs: from 12 s (8 atoms, 288 k-points, light settings) to 47 s (16 atoms, 144 k-points, spin-polarised, light settings) on 4 vCPUs (Intel Xeon), summing to 2.5 min.", "r²SCAN single point, 2 runs (16 atoms, 144 k-points, spin-polarised, light settings): 17 to 19 s each on 16 vCPUs (Intel Xeon).", "r²SCAN relaxation (8 atoms, 288 k-points, 5 steps): 23 s on 4 vCPUs (Intel Xeon).", "r²SCAN single point with band energies (8 atoms, 392 k-points, bands at 148 k-points): 28 s on 4 vCPUs (Intel Xeon).", "Together these used 24 vCPU-minutes."]}}